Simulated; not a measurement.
{"material": "Cd on GaP(110)", "family": "semiconductors under one contact", "design": {"semiconductor": "GaP", "face": "(110)", "contact": "Cd"}, "name": "Cd on GaP(110)", "semiconductor": "GaP", "semiconductor_face": "(110)", "contact": "Cd", "contact_structure": "hcp", "contact_space_group": "P6_3/mmc", "spin": "none, so any magnetic order is left out", "terminating_element": null, "segregated_element": null, "method": "Periodic cells of alternating semiconductor and contact, each with two interfaces and its own orientation of the contact, which takes the strain. The learned potential PET-MAD chose each cell's endings and arrangement. Our DFT code then relaxed all but the semiconductor's middle in r²SCAN (PAW, 480 eV). A barrier joins r²SCAN's Fermi level to the bulk's HSE06 band edges through the electrostatic potential in that middle, with spin–orbit coupling in the valence edge. It and the interface energy are means of the cell's two interfaces. The interface energy is against the bulk semiconductor and the strained contact, whose strain energy is the learned potential's, at the chemical potentials given, and against the pure element for any added atoms. A relaxation has settled once its forces are under 0.12 eV/Å and the next step promises under 0.03 eV, or once they are under 0.35 eV/Å and two steps have gained under 0.03 eV.", "check_against_measurements": {"summary": "The calculated electron barriers were compared with 84 published values, for cleanly laid metals and a few silicides on 16 semiconductors, and their difference between two semiconductors under one contact was 0.42 eV off (root mean square), or 0.38 eV without two partly finished cases. Diamond, SiC, GaN and ZnO were then set aside, as their barriers had been 0.6 to 1.2 eV off in separate checks of changing the contact, and on the other eleven it was 0.30 eV off, against 0.58 eV for predicting none, with barriers that were 0.16 eV too low on average, and nearly 0.4 eV on ZnS, ZnTe and CdTe. The difference between two contacts on one III–V crystal was worse than predicting none, and so was that between two nitrides or other such compounds on Si or Ge. On Ge, counting a later comparison, six of the seven contacts that were calculated under 0.35 eV measure 0.49 to 0.60. The ordered alloys, InAs, GaSb, AlSb, AlP, BP, BAs, BeTe, CdSe, the polar faces of CdS, compound contacts on any of these but Si and Ge, hole barriers, interface energies and the effect of changing the face are unchecked.", "properties": {"electron barrier": {"bar": "missed, with an error in a change of 0.42 eV, against a bar of 0.40 and 1.50 for predicting no change, once two partly finished cases are counted", "least_change_taken_as_resolved": "0.45 eV"}}, "failed": {"a barrier's change between two contacts on one III–V crystal": "an error in a change of 0.22 eV, against a bar of 0.40 and 0.17 for predicting no change", "a barrier's change between two nitrides or other such compounds on Si or Ge": "an error in a change of 0.36 eV, against a bar of 0.40 and 0.26 for predicting no change"}}, "notes": ["every interface is clean and at 0 K; the search lets the outer 3 to 4 Å of each crystal mix, which for a reactive metal can take up most or all of the contact, as that may be only 11 Å thick", "the search is short and can miss the lowest arrangement, and the barriers have no image lowering or band bending", "the k-mesh is shifted to leave out the zone's centre, so states at a band's very edge aren't sampled; a negative barrier means that the Fermi level lies in the band, and its size is rough", "VASP supplied the band edges' small steps from the k-mesh to the true extrema, and the spin–orbit shift"], "electron_barrier_eV": 1.56, "hole_barrier_eV": 0.67, "hse06_band_gap_eV": 2.23, "interface_energy_J_per_m2": 0.72, "values_are": "means over the cells", "cells_without_a_result": 0, "barrier_standard_error_eV": 0.07, "barrier_standard_error_is": "from the 0.14 eV by which such a contact's cells usually scatter", "chemical_potentials_against_the_elements_eV": {"Ga": -0.53, "P": -0.53, "Cd": 0.0}, "cells": [{"contact_face": "(0001)", "contact_strains_percent": [6.1, 4.0], "area_angstrom2": 84.0, "formula": "Cd56Ga52P52", "electron_barrier_eV": 1.55, "hole_barrier_eV": 0.68, "interface_energy_J_per_m2": 0.73, "k_mesh": [6, 2, 1], "largest_force_eV_per_angstrom": 0.055, "relaxation_settled": true, "thickest_mixed_layer_angstrom": 0.0, "contact_atoms": 56, "contact_atoms_over_3.6_angstrom_from_the_semiconductors": 40, "structure_from_the_learned_potential": {"lattice_angstrom": [[0.0, 5.45, 0.0], [-15.415, 0.0, 0.0], [-2.349, -1.763, 40.148]], "species": ["Cd", "Cd", "Cd", "Cd", "Cd", "Cd", "Cd", "Cd", "Cd", "Cd", "Cd", "Cd", "Cd", "Cd", "Cd", "Cd", "Cd", "Cd", "Ga", "Ga", "P", "P", "P", "P", "Ga", "Ga", "P", "P", "P", "P", "Ga", "Ga", "Ga", "Ga", "Ga", "Ga", "Ga", "Ga", "P", "P", "P", "P", "Ga", "P", "Ga", "P", "Ga", "P", "Ga", "P", "Ga", "P", "Ga", "P", "Ga", "P", "Ga", "P", "Ga", "P", "Ga", "P", "Ga", "P", "Ga", "P", "Ga", "P", "Ga", "P", "Ga", "P", "Ga", "P", "Ga", "P", "Ga", "P", "Ga", "P", "Ga", "P", "Ga", "P", "Ga", "P", "Ga", "P", "Ga", "P", "Ga", "P", "Ga", "P", "Ga", "P", "Ga", "P", "P", "P", "P", "P", "Ga", "Ga", "Ga", "Ga", "Ga", "Ga", "Ga", "Ga", "P", "P", "P", "P", "Ga", "Ga", "P", "P", "P", "P", "Ga", "Ga", "Cd", "Cd", "Cd", "Cd", "Cd", "Cd", "Cd", "Cd", "Cd", "Cd", "Cd", "Cd", "Cd", "Cd", "Cd", "Cd", "Cd", "Cd", "Cd", "Cd", "Cd", "Cd", "Cd", "Cd", "Cd", "Cd", "Cd", "Cd", "Cd", "Cd", "Cd", "Cd", "Cd", "Cd", "Cd", "Cd", "Cd", "Cd"], "cartesian_positions_angstrom": [[-8.528, 0.612, -16.395], [-14.616, 0.633, -16.403], [-5.429, 0.36, -16.337], [-2.293, 0.378, -16.351], [-0.739, 3.21, -16.344], [-6.984, 3.187, -16.33], [-11.574, 0.796, -16.304], [-10.027, 3.409, -16.266], [-13.123, 3.422, -16.266], [-3.856, 3.081, -16.216], [-5.734, 1.929, -13.961], [-1.949, 1.933, -13.966], [-11.558, 4.662, -13.97], [-9.616, 1.652, -13.882], [-13.488, 1.649, -13.884], [-0.113, 4.875, -13.968], [-7.583, 4.87, -13.966], [-3.838, 5.031, -13.909], [-13.479, 2.732, -11.507], [-9.621, 2.732, -11.505], [-7.696, 4.095, -11.561], [0.012, 4.097, -11.562], [-11.55, 4.077, -11.531], [-3.842, 4.108, -11.553], [-5.768, 2.754, -11.484], [-1.915, 2.754, -11.485], [-13.483, 1.36, -9.617], [-1.917, 1.357, -9.62], [-9.622, 1.36, -9.616], [-5.772, 1.357, -9.619], [-11.553, 5.471, -9.639], [0.011, 5.461, -9.646], [-7.701, 5.462, -9.646], [-3.844, 5.464, -9.635], [-5.775, 2.728, -7.697], [-1.919, 2.728, -7.698], [-13.482, 2.732, -7.698], [-9.628, 2.732, -7.698], [-11.555, 4.094, -7.713], [-15.41, 4.092, -7.716], [-7.7, 4.092, -7.716], [-3.847, 4.089, -7.711], [-11.558, 0.001, -5.782], [-13.485, 1.362, -5.777], [-7.704, -0.0, -5.783], [-9.631, 1.362, -5.776], [-3.85, -0.001, -5.782], [-5.777, 1.36, -5.775], [0.004, -0.0, -5.783], [-1.924, 1.36, -5.776], [-9.634, 2.725, -3.854], [-11.561, 4.088, -3.854], [-5.781, 2.725, -3.854], [-7.708, 4.088, -3.854], [-1.927, 2.725, -3.854], [-3.854, 4.088, -3.854], [-13.488, 2.725, -3.854], [0.0, 4.088, -3.854], [-7.708, 0.0, -1.927], [-9.634, 1.362, -1.927], [-3.854, 0.0, -1.927], [-5.781, 1.362, -1.927], [0.0, 0.0, -1.927], [-1.927, 1.362, -1.927], [-11.561, 0.0, -1.927], [-13.488, 1.362, -1.927], [-5.781, 2.725, 0.0], [-7.708, 4.088, 0.0], [-1.927, 2.725, 0.0], [-3.854, 4.088, 0.0], [-13.488, 2.725, 0.0], [0.0, 4.088, 0.0], [-9.634, 2.725, 0.0], [-11.561, 4.088, 0.0], [-3.854, 0.0, 1.927], [-5.781, 1.362, 1.927], [0.0, 0.0, 1.927], [-1.927, 1.362, 1.927], [-11.561, 0.0, 1.927], [-13.488, 1.362, 1.927], [-7.708, 0.0, 1.927], [-9.634, 1.362, 1.927], [-1.927, 2.725, 3.854], [-3.854, 4.088, 3.854], [-13.488, 2.725, 3.854], [0.0, 4.088, 3.854], [-9.634, 2.725, 3.854], [-11.561, 4.088, 3.854], [-5.781, 2.725, 3.854], [-7.708, 4.088, 3.854], [-0.003, -0.004, 5.782], [-1.93, 1.357, 5.773], [-11.564, -0.004, 5.784], [-13.492, 1.357, 5.774], [-7.711, -0.003, 5.786], [-9.638, 1.358, 5.776], [-3.858, -0.003, 5.784], [-5.784, 1.358, 5.776], [-0.006, 4.078, 7.704], [-3.861, 4.082, 7.709], [-11.567, 4.083, 7.711], [-7.715, 4.086, 7.715], [-1.935, 2.72, 7.698], [-5.789, 2.722, 7.702], [-13.491, 2.72, 7.699], [-9.64, 2.722, 7.703], [-0.01, 5.45, 9.629], [-3.87, 5.446, 9.642], [-11.567, 5.446, 9.645], [-7.719, 5.458, 9.646], [-1.939, 1.341, 9.616], [-13.497, 1.342, 9.619], [-5.789, 1.347, 9.62], [-9.648, 1.348, 9.621], [-13.498, 2.74, 11.482], [-1.939, 2.742, 11.475], [-0.011, 4.095, 11.547], [-3.869, 4.079, 11.555], [-7.72, 4.075, 11.547], [-11.569, 4.078, 11.558], [-5.798, 2.716, 11.513], [-9.641, 2.715, 11.515], [-3.737, 4.965, 13.912], [-15.43, 5.075, 13.877], [-11.696, 4.938, 13.927], [-9.62, 1.669, 13.907], [-7.7, 4.645, 13.996], [-5.812, 1.693, 13.916], [-13.528, 1.949, 13.974], [-1.907, 1.965, 13.968], [-0.038, 3.126, 16.214], [-9.314, 3.472, 16.275], [-3.164, 3.25, 16.305], [-12.343, 3.266, 16.329], [-7.758, 0.831, 16.304], [-6.194, 3.447, 16.301], [-13.916, 0.408, 16.364], [-4.668, 0.626, 16.392], [-1.584, 0.4, 16.35], [-10.838, 0.656, 16.394], [-7.752, 4.257, 18.816], [-6.227, 1.526, 18.833], [-10.82, 4.223, 18.845], [-9.266, 1.534, 18.837], [-13.923, 4.166, 18.83], [-12.373, 1.498, 18.843], [-1.574, 4.146, 18.81], [-0.043, 1.466, 18.809], [-4.679, 4.215, 18.85], [-3.133, 1.485, 18.819], [-7.72, 0.561, 21.339], [-6.21, 3.268, 21.349], [-10.821, 0.622, 21.295], [-9.284, 3.306, 21.331], [-13.918, 0.648, 21.31], [-12.39, 3.35, 21.345], [-1.59, 0.611, 21.267], [-0.024, 3.344, 21.338], [-4.686, 0.572, 21.326], [-3.12, 3.304, 21.32]]}, "structure_relaxed_in_r2scan": {"lattice_angstrom": [[0.0, 5.45, 0.0], [-15.415, 0.0, 0.0], [-2.359, -1.698, 40.143]], "species": ["Cd", "Cd", "Cd", "Cd", "Cd", "Cd", "Cd", "Cd", "Cd", "Cd", "Cd", "Cd", "Cd", "Cd", "Cd", "Cd", "Cd", "Cd", "Ga", "Ga", "P", "P", "P", "P", "Ga", "Ga", "P", "P", "P", "P", "Ga", "Ga", "Ga", "Ga", "Ga", "Ga", "Ga", "Ga", "P", "P", "P", "P", "Ga", "P", "Ga", "P", "Ga", "P", "Ga", "P", "Ga", "P", "Ga", "P", "Ga", "P", "Ga", "P", "Ga", "P", "Ga", "P", "Ga", "P", "Ga", "P", "Ga", "P", "Ga", "P", "Ga", "P", "Ga", "P", "Ga", "P", "Ga", "P", "Ga", "P", "Ga", "P", "Ga", "P", "Ga", "P", "Ga", "P", "Ga", "P", "Ga", "P", "Ga", "P", "Ga", "P", "Ga", "P", "P", "P", "P", "P", "Ga", "Ga", "Ga", "Ga", "Ga", "Ga", "Ga", "Ga", "P", "P", "P", "P", "Ga", "Ga", "P", "P", "P", "P", "Ga", "Ga", "Cd", "Cd", "Cd", "Cd", "Cd", "Cd", "Cd", "Cd", "Cd", "Cd", "Cd", "Cd", "Cd", "Cd", "Cd", "Cd", "Cd", "Cd", "Cd", "Cd", "Cd", "Cd", "Cd", "Cd", "Cd", "Cd", "Cd", "Cd", "Cd", "Cd", "Cd", "Cd", "Cd", "Cd", "Cd", "Cd", "Cd", "Cd"], "cartesian_positions_angstrom": [[-8.489, 0.563, -16.399], [-14.639, 0.574, -16.412], [-5.403, 0.321, -16.358], [-2.31, 0.33, -16.366], [-0.708, 3.188, -16.34], [-7.0, 3.18, -16.336], [-11.566, 0.748, -16.32], [-10.023, 3.381, -16.283], [-13.111, 3.387, -16.281], [-3.856, 3.077, -16.207], [-5.724, 1.996, -14.009], [-1.983, 2.001, -14.013], [-11.562, 4.633, -13.953], [-9.613, 1.645, -13.923], [-13.498, 1.645, -13.927], [-0.215, 4.924, -13.925], [-7.486, 4.928, -13.919], [-3.845, 5.106, -13.851], [-13.483, 2.72, -11.546], [-9.627, 2.718, -11.545], [-7.702, 4.088, -11.542], [0.008, 4.089, -11.545], [-11.554, 4.071, -11.513], [-3.847, 4.094, -11.532], [-5.777, 2.74, -11.505], [-1.918, 2.741, -11.507], [-13.487, 1.367, -9.624], [-1.92, 1.354, -9.621], [-9.625, 1.366, -9.622], [-5.775, 1.354, -9.619], [-11.556, 5.48, -9.634], [0.011, 5.463, -9.639], [-7.708, 5.463, -9.638], [-3.848, 5.461, -9.626], [-5.778, 2.732, -7.703], [-1.921, 2.732, -7.704], [-13.483, 2.737, -7.706], [-9.63, 2.737, -7.705], [-11.557, 4.096, -7.713], [-15.411, 4.092, -7.713], [-7.703, 4.092, -7.712], [-3.849, 4.087, -7.707], [-11.559, 0.002, -5.782], [-13.486, 1.366, -5.781], [-7.706, 0.001, -5.783], [-9.633, 1.366, -5.781], [-3.851, 0.0, -5.782], [-5.778, 1.362, -5.779], [0.003, 0.001, -5.783], [-1.924, 1.363, -5.779], [-9.634, 2.725, -3.854], [-11.561, 4.088, -3.854], [-5.781, 2.725, -3.854], [-7.708, 4.088, -3.854], [-1.927, 2.725, -3.854], [-3.854, 4.088, -3.854], [-13.488, 2.725, -3.854], [0.0, 4.088, -3.854], [-7.708, 0.0, -1.927], [-9.634, 1.362, -1.927], [-3.854, 0.0, -1.927], [-5.781, 1.362, -1.927], [0.0, 0.0, -1.927], [-1.927, 1.362, -1.927], [-11.561, 0.0, -1.927], [-13.488, 1.362, -1.927], [-5.781, 2.725, 0.0], [-7.708, 4.088, 0.0], [-1.927, 2.725, 0.0], [-3.854, 4.088, 0.0], [-13.488, 2.725, 0.0], [0.0, 4.088, 0.0], [-9.634, 2.725, 0.0], [-11.561, 4.088, 0.0], [-3.854, 0.0, 1.927], [-5.781, 1.362, 1.927], [0.0, 0.0, 1.927], [-1.927, 1.362, 1.927], [-11.561, 0.0, 1.927], [-13.488, 1.362, 1.927], [-7.708, 0.0, 1.927], [-9.634, 1.362, 1.927], [-1.927, 2.725, 3.854], [-3.854, 4.088, 3.854], [-13.488, 2.725, 3.854], [0.0, 4.088, 3.854], [-9.634, 2.725, 3.854], [-11.561, 4.088, 3.854], [-5.781, 2.725, 3.854], [-7.708, 4.088, 3.854], [-0.002, -0.006, 5.783], [-1.929, 1.356, 5.778], [-11.563, -0.004, 5.784], [-13.49, 1.357, 5.779], [-7.71, -0.004, 5.784], [-9.636, 1.359, 5.78], [-3.857, -0.004, 5.783], [-5.783, 1.359, 5.78], [-0.004, 4.075, 7.709], [-3.857, 4.079, 7.709], [-11.567, 4.08, 7.712], [-7.712, 4.083, 7.714], [-1.933, 2.72, 7.703], [-5.786, 2.725, 7.706], [-13.491, 2.72, 7.706], [-9.639, 2.724, 7.707], [-0.005, 5.444, 9.629], [-3.867, 5.445, 9.634], [-11.561, 5.445, 9.639], [-7.714, 5.461, 9.635], [-1.933, 1.338, 9.62], [-13.494, 1.339, 9.624], [-5.783, 1.349, 9.622], [-9.644, 1.348, 9.623], [-13.494, 2.723, 11.511], [-1.936, 2.731, 11.497], [-0.005, 4.083, 11.549], [-3.866, 4.068, 11.542], [-7.714, 4.056, 11.517], [-11.563, 4.061, 11.545], [-5.791, 2.704, 11.539], [-9.635, 2.701, 11.542], [-3.724, 4.996, 13.884], [-15.43, 5.143, 13.849], [-11.681, 4.967, 13.894], [-9.558, 1.676, 13.951], [-7.694, 4.635, 13.962], [-5.873, 1.701, 13.96], [-13.483, 2.001, 14.026], [-1.924, 2.029, 14.015], [-0.034, 3.162, 16.216], [-9.317, 3.485, 16.264], [-3.162, 3.285, 16.315], [-12.344, 3.31, 16.347], [-7.748, 0.82, 16.32], [-6.182, 3.465, 16.289], [-13.945, 0.423, 16.397], [-4.636, 0.638, 16.402], [-1.568, 0.411, 16.379], [-10.87, 0.677, 16.392], [-7.748, 4.24, 18.796], [-6.221, 1.515, 18.835], [-10.832, 4.21, 18.829], [-9.272, 1.51, 18.827], [-13.934, 4.16, 18.847], [-12.377, 1.482, 18.859], [-1.577, 4.152, 18.828], [-0.048, 1.472, 18.83], [-4.67, 4.211, 18.841], [-3.129, 1.483, 18.839], [-7.73, 0.537, 21.328], [-6.222, 3.248, 21.327], [-10.82, 0.605, 21.284], [-9.295, 3.287, 21.302], [-13.92, 0.651, 21.303], [-12.386, 3.353, 21.339], [-1.591, 0.611, 21.265], [-0.024, 3.345, 21.336], [-4.687, 0.561, 21.325], [-3.131, 3.303, 21.311]]}}, {"contact_face": "(0001)", "contact_strains_percent": [6.1, -2.5], "area_angstrom2": 63.0, "formula": "Cd41Ga40P42", "electron_barrier_eV": 1.69, "hole_barrier_eV": 0.55, "interface_energy_J_per_m2": 0.67, "k_mesh": [6, 2, 1], "largest_force_eV_per_angstrom": 0.042, "relaxation_settled": true, "thickest_mixed_layer_angstrom": 0.2, "contact_atoms": 41, "contact_atoms_over_3.6_angstrom_from_the_semiconductors": 32, "structure_from_the_learned_potential": {"lattice_angstrom": [[0.0, 5.45, 0.0], [-11.561, 0.0, 0.0], [-2.112, 2.194, 41.465]], "species": ["Cd", "Cd", "Cd", "Cd", "Cd", "Cd", "Cd", "Cd", "Cd", "Cd", "Cd", "P", "P", "P", "Cd", "Ga", "Ga", "Ga", "Ga", "P", "Ga", "P", "P", "P", "P", "P", "Ga", "Ga", "Ga", "Ga", "Ga", "Ga", "P", "P", "P", "Ga", "P", "Ga", "P", "Ga", "P", "Ga", "P", "Ga", "P", "Ga", "P", "Ga", "P", "Ga", "P", "Ga", "P", "Ga", "P", "Ga", "P", "Ga", "P", "Ga", "P", "Ga", "P", "Ga", "P", "Ga", "P", "Ga", "P", "Ga", "P", "Ga", "P", "Ga", "P", "Ga", "P", "P", "P", "P", "Ga", "Ga", "Ga", "Ga", "Ga", "Ga", "P", "P", "P", "P", "Ga", "Ga", "P", "P", "Cd", "Cd", "Cd", "Cd", "Cd", "Cd", "Cd", "Cd", "Cd", "Cd", "Cd", "Cd", "Cd", "Cd", "Cd", "Cd", "Cd", "Cd", "Cd", "Cd", "Cd", "Cd", "Cd", "Cd", "Cd", "Cd", "Cd", "Cd", "Cd"], "cartesian_positions_angstrom": [[-10.424, 1.999, -17.71], [-4.63, 1.947, -17.716], [-3.233, 4.715, -17.448], [-6.148, 4.876, -17.416], [-0.304, 4.755, -17.428], [-1.754, 1.887, -17.36], [-8.952, 4.924, -17.127], [-7.531, 2.167, -17.218], [-4.838, 3.527, -15.136], [-10.559, 3.498, -15.088], [-1.91, 3.762, -14.912], [-5.582, 1.564, -13.683], [-9.802, 1.546, -13.665], [-1.912, 1.501, -13.526], [-7.688, 0.255, -13.538], [-3.777, 5.551, -13.441], [-0.054, 5.546, -13.421], [-5.731, 2.727, -11.605], [-9.658, 2.723, -11.598], [-7.695, 4.035, -11.641], [-1.918, 2.756, -11.511], [-3.833, 4.149, -11.523], [0.001, 4.143, -11.512], [-5.778, 1.363, -9.664], [-9.618, 1.361, -9.657], [-1.919, 1.389, -9.593], [-7.697, 5.414, -9.71], [-3.843, 5.478, -9.595], [0.007, 5.48, -9.59], [-9.615, 2.723, -7.728], [-5.787, 2.722, -7.731], [-1.921, 2.746, -7.682], [-7.701, 4.098, -7.732], [-3.857, 4.088, -7.688], [-11.546, 4.087, -7.685], [0.011, 0.007, -5.774], [-1.924, 1.361, -5.771], [-7.703, -0.003, -5.791], [-9.625, 1.368, -5.786], [-3.858, 0.006, -5.775], [-5.783, 1.368, -5.787], [-9.634, 2.725, -3.854], [0.0, 4.088, -3.854], [-5.781, 2.725, -3.854], [-7.708, 4.088, -3.854], [-1.927, 2.725, -3.854], [-3.854, 4.088, -3.854], [-7.708, 0.0, -1.927], [-9.634, 1.362, -1.927], [-3.854, 0.0, -1.927], [-5.781, 1.362, -1.927], [0.0, 0.0, -1.927], [-1.927, 1.362, -1.927], [-5.781, 2.725, 0.0], [-7.708, 4.088, 0.0], [-1.927, 2.725, 0.0], [-3.854, 4.088, 0.0], [-9.634, 2.725, 0.0], [0.0, 4.088, 0.0], [-3.854, 0.0, 1.927], [-5.781, 1.362, 1.927], [0.0, 0.0, 1.927], [-1.927, 1.362, 1.927], [-7.708, 0.0, 1.927], [-9.634, 1.362, 1.927], [-1.927, 2.725, 3.854], [-3.854, 4.088, 3.854], [-9.634, 2.725, 3.854], [0.0, 4.088, 3.854], [-5.781, 2.725, 3.854], [-7.708, 4.088, 3.854], [0.002, -0.005, 5.794], [-1.929, 1.359, 5.773], [-7.716, -0.005, 5.794], [-9.638, 1.365, 5.782], [-3.857, 0.007, 5.779], [-5.787, 1.359, 5.773], [-3.861, 4.104, 7.697], [-7.708, 4.071, 7.714], [-0.014, 4.07, 7.713], [-1.946, 2.732, 7.696], [-5.775, 2.731, 7.697], [-9.641, 2.703, 7.74], [-7.694, 5.436, 9.639], [-0.033, 5.434, 9.638], [-3.863, 5.456, 9.633], [-1.939, 1.399, 9.633], [-5.788, 1.4, 9.634], [-9.645, 1.299, 9.633], [-3.867, 4.155, 11.625], [-5.747, 2.746, 11.612], [-1.99, 2.741, 11.614], [-0.13, 4.243, 11.688], [-7.605, 4.249, 11.692], [-9.648, 2.613, 11.773], [-9.649, 5.384, 13.16], [-3.867, 0.803, 13.195], [-0.991, 0.743, 13.244], [-6.745, 0.755, 13.248], [-9.648, 2.361, 14.798], [-5.319, 4.717, 15.562], [-2.424, 4.724, 15.574], [-8.206, 4.882, 15.807], [-11.098, 4.885, 15.806], [-0.863, 2.168, 15.861], [-3.872, 2.087, 15.85], [-6.88, 2.163, 15.874], [-2.412, 1.356, 18.48], [-0.982, 4.138, 18.462], [-5.322, 1.361, 18.48], [-3.87, 4.138, 18.409], [-8.232, 1.436, 18.513], [-6.759, 4.145, 18.46], [-11.067, 1.433, 18.507], [-9.653, 4.167, 18.473], [-2.431, 3.37, 21.113], [-0.962, 0.733, 21.289], [-5.297, 3.347, 21.104], [-3.859, 0.604, 21.297], [-8.221, 3.45, 21.188], [-6.761, 0.688, 21.253], [-11.077, 3.464, 21.207], [-9.657, 0.748, 21.367]]}, "structure_relaxed_in_r2scan": {"lattice_angstrom": [[0.0, 5.45, 0.0], [-11.561, 0.0, 0.0], [-2.077, 2.257, 41.459]], "species": ["Cd", "Cd", "Cd", "Cd", "Cd", "Cd", "Cd", "Cd", "Cd", "Cd", "Cd", "P", "P", "P", "Cd", "Ga", "Ga", "Ga", "Ga", "P", "Ga", "P", "P", "P", "P", "P", "Ga", "Ga", "Ga", "Ga", "Ga", "Ga", "P", "P", "P", "Ga", "P", "Ga", "P", "Ga", "P", "Ga", "P", "Ga", "P", "Ga", "P", "Ga", "P", "Ga", "P", "Ga", "P", "Ga", "P", "Ga", "P", "Ga", "P", "Ga", "P", "Ga", "P", "Ga", "P", "Ga", "P", "Ga", "P", "Ga", "P", "Ga", "P", "Ga", "P", "Ga", "P", "P", "P", "P", "Ga", "Ga", "Ga", "Ga", "Ga", "Ga", "P", "P", "P", "P", "Ga", "Ga", "P", "P", "Cd", "Cd", "Cd", "Cd", "Cd", "Cd", "Cd", "Cd", "Cd", "Cd", "Cd", "Cd", "Cd", "Cd", "Cd", "Cd", "Cd", "Cd", "Cd", "Cd", "Cd", "Cd", "Cd", "Cd", "Cd", "Cd", "Cd", "Cd", "Cd"], "cartesian_positions_angstrom": [[-10.448, 1.966, -17.672], [-4.663, 1.949, -17.715], [-3.246, 4.733, -17.4], [-6.153, 4.835, -17.416], [-0.342, 4.747, -17.383], [-1.78, 1.919, -17.39], [-8.974, 4.863, -17.176], [-7.559, 2.118, -17.272], [-4.765, 3.503, -15.136], [-10.551, 3.512, -15.08], [-1.874, 3.762, -14.893], [-5.588, 1.571, -13.7], [-9.797, 1.554, -13.669], [-1.912, 1.494, -13.533], [-7.687, 0.253, -13.509], [-3.787, 5.552, -13.454], [-0.043, 5.549, -13.434], [-5.731, 2.726, -11.61], [-9.659, 2.724, -11.594], [-7.696, 4.034, -11.626], [-1.918, 2.758, -11.518], [-3.837, 4.149, -11.535], [0.004, 4.144, -11.52], [-5.778, 1.364, -9.672], [-9.618, 1.361, -9.661], [-1.92, 1.387, -9.606], [-7.697, 5.419, -9.694], [-3.847, 5.477, -9.599], [0.008, 5.479, -9.592], [-9.616, 2.724, -7.726], [-5.786, 2.723, -7.73], [-1.922, 2.744, -7.684], [-7.701, 4.097, -7.728], [-3.857, 4.089, -7.697], [-11.548, 4.088, -7.692], [0.01, 0.005, -5.773], [-1.924, 1.36, -5.774], [-7.704, -0.002, -5.788], [-9.626, 1.368, -5.787], [-3.858, 0.004, -5.775], [-5.782, 1.368, -5.79], [-9.634, 2.725, -3.854], [0.0, 4.088, -3.854], [-5.781, 2.725, -3.854], [-7.708, 4.088, -3.854], [-1.927, 2.725, -3.854], [-3.854, 4.088, -3.854], [-7.708, 0.0, -1.927], [-9.634, 1.362, -1.927], [-3.854, 0.0, -1.927], [-5.781, 1.362, -1.927], [0.0, 0.0, -1.927], [-1.927, 1.362, -1.927], [-5.781, 2.725, 0.0], [-7.708, 4.088, 0.0], [-1.927, 2.725, 0.0], [-3.854, 4.088, 0.0], [-9.634, 2.725, 0.0], [0.0, 4.088, 0.0], [-3.854, 0.0, 1.927], [-5.781, 1.362, 1.927], [0.0, 0.0, 1.927], [-1.927, 1.362, 1.927], [-7.708, 0.0, 1.927], [-9.634, 1.362, 1.927], [-1.927, 2.725, 3.854], [-3.854, 4.088, 3.854], [-9.634, 2.725, 3.854], [0.0, 4.088, 3.854], [-5.781, 2.725, 3.854], [-7.708, 4.088, 3.854], [0.002, -0.004, 5.788], [-1.928, 1.36, 5.776], [-7.715, -0.004, 5.788], [-9.637, 1.364, 5.783], [-3.856, 0.008, 5.77], [-5.785, 1.36, 5.775], [-3.858, 4.104, 7.696], [-7.707, 4.072, 7.714], [-0.01, 4.072, 7.715], [-1.942, 2.733, 7.692], [-5.775, 2.733, 7.692], [-9.639, 2.707, 7.729], [-7.686, 5.44, 9.634], [-0.033, 5.439, 9.634], [-3.86, 5.447, 9.636], [-1.938, 1.398, 9.63], [-5.782, 1.399, 9.629], [-9.64, 1.296, 9.62], [-3.862, 4.128, 11.627], [-5.741, 2.713, 11.623], [-1.983, 2.713, 11.622], [-0.143, 4.244, 11.687], [-7.58, 4.247, 11.687], [-9.641, 2.61, 11.76], [-9.644, 5.356, 13.093], [-3.865, 0.782, 13.182], [-0.992, 0.733, 13.258], [-6.74, 0.741, 13.257], [-9.646, 2.279, 14.746], [-5.308, 4.775, 15.687], [-2.427, 4.769, 15.689], [-8.2, 4.824, 15.779], [-11.096, 4.823, 15.781], [-0.878, 2.14, 15.868], [-3.868, 2.124, 15.851], [-6.855, 2.144, 15.868], [-2.408, 1.353, 18.479], [-0.963, 4.126, 18.492], [-5.327, 1.363, 18.48], [-3.866, 4.124, 18.452], [-8.232, 1.415, 18.494], [-6.772, 4.139, 18.488], [-11.066, 1.408, 18.505], [-9.648, 4.149, 18.484], [-2.422, 3.418, 21.124], [-0.988, 0.756, 21.278], [-5.314, 3.402, 21.105], [-3.863, 0.678, 21.299], [-8.233, 3.486, 21.206], [-6.747, 0.725, 21.243], [-11.077, 3.498, 21.228], [-9.663, 0.752, 21.352]]}}, {"contact_face": "(10-10)", "contact_strains_percent": [-2.5, -5.7], "area_angstrom2": 63.0, "formula": "Cd36Ga39P39", "electron_barrier_eV": 1.5, "hole_barrier_eV": 0.74, "interface_energy_J_per_m2": 0.68, "k_mesh": [6, 2, 1], "largest_force_eV_per_angstrom": 0.056, "relaxation_settled": true, "thickest_mixed_layer_angstrom": 0.0, "contact_atoms": 36, "contact_atoms_over_3.6_angstrom_from_the_semiconductors": 24, "structure_from_the_learned_potential": {"lattice_angstrom": [[0.0, 5.45, 0.0], [-11.561, 0.0, 0.0], [0.454, -2.732, 38.284]], "species": ["Cd", "Cd", "Cd", "Cd", "Cd", "Cd", "Cd", "Cd", "Cd", "Cd", "Ga", "P", "P", "Ga", "Ga", "P", "P", "P", "P", "Ga", "Ga", "Ga", "Ga", "Ga", "Ga", "P", "P", "P", "Ga", "P", "Ga", "P", "Ga", "P", "Ga", "P", "Ga", "P", "Ga", "P", "Ga", "P", "Ga", "P", "Ga", "P", "Ga", "P", "Ga", "P", "Ga", "P", "Ga", "P", "Ga", "P", "Ga", "P", "Ga", "P", "Ga", "P", "Ga", "P", "Ga", "P", "Ga", "P", "Ga", "P", "P", "P", "P", "Ga", "Ga", "Ga", "Ga", "Ga", "Ga", "P", "P", "P", "P", "Ga", "Ga", "P", "P", "Ga", "Cd", "Cd", "Cd", "Cd", "Cd", "Cd", "Cd", "Cd", "Cd", "Cd", "Cd", "Cd", "Cd", "Cd", "Cd", "Cd", "Cd", "Cd", "Cd", "Cd", "Cd", "Cd", "Cd", "Cd", "Cd", "Cd"], "cartesian_positions_angstrom": [[-2.347, 4.944, -15.978], [-5.331, 4.947, -16.001], [-11.045, 5.182, -15.967], [-8.195, 5.134, -15.951], [-5.41, 2.512, -14.294], [-2.267, 2.498, -14.29], [-9.623, 1.603, -14.1], [-3.858, 5.534, -13.512], [-7.019, 0.373, -13.346], [-0.668, 0.36, -13.342], [-9.619, 2.791, -11.71], [0.002, 4.146, -11.56], [-7.682, 4.15, -11.562], [-5.81, 2.732, -11.535], [-1.876, 2.731, -11.538], [-3.842, 4.057, -11.485], [-9.625, 1.418, -9.721], [-1.912, 1.345, -9.638], [-5.778, 1.346, -9.636], [-11.526, 5.459, -9.62], [-7.723, 5.458, -9.619], [-3.846, 5.439, -9.583], [-9.628, 2.725, -7.74], [-5.782, 2.733, -7.713], [-1.913, 2.732, -7.714], [-11.546, 4.096, -7.7], [-7.711, 4.095, -7.699], [-3.847, 4.08, -7.674], [0.008, 0.002, -5.776], [-1.918, 1.365, -5.784], [-7.708, 0.002, -5.775], [-9.631, 1.368, -5.795], [-3.85, 0.01, -5.768], [-5.783, 1.365, -5.783], [-9.634, 2.725, -3.854], [0.0, 4.088, -3.854], [-5.781, 2.725, -3.854], [-7.708, 4.088, -3.854], [-1.927, 2.725, -3.854], [-3.854, 4.088, -3.854], [-7.708, 0.0, -1.927], [-9.634, 1.362, -1.927], [-3.854, 0.0, -1.927], [-5.781, 1.362, -1.927], [0.0, 0.0, -1.927], [-1.927, 1.362, -1.927], [-5.781, 2.725, 0.0], [-7.708, 4.088, 0.0], [-1.927, 2.725, 0.0], [-3.854, 4.088, 0.0], [-9.634, 2.725, 0.0], [0.0, 4.088, 0.0], [-3.854, 0.0, 1.927], [-5.781, 1.362, 1.927], [0.0, 0.0, 1.927], [-1.927, 1.362, 1.927], [-7.708, 0.0, 1.927], [-9.634, 1.362, 1.927], [-1.927, 2.725, 3.854], [-3.854, 4.088, 3.854], [-9.634, 2.725, 3.854], [0.0, 4.088, 3.854], [-5.781, 2.725, 3.854], [-7.708, 4.088, 3.854], [-0.007, -0.0, 5.779], [-1.93, 1.365, 5.795], [-7.711, 0.009, 5.77], [-9.644, 1.362, 5.784], [-3.852, 0.001, 5.777], [-5.779, 1.362, 5.782], [-7.715, 4.072, 7.671], [-3.85, 4.088, 7.696], [-0.016, 4.089, 7.702], [-5.779, 2.727, 7.712], [-9.649, 2.726, 7.717], [-1.932, 2.718, 7.743], [-7.717, 5.426, 9.583], [-3.836, 5.446, 9.618], [-0.035, 5.445, 9.626], [-5.784, 1.331, 9.628], [-9.65, 1.332, 9.636], [-1.936, 1.404, 9.718], [-7.719, 4.039, 11.481], [-5.751, 2.719, 11.521], [-9.686, 2.712, 11.538], [-3.875, 4.134, 11.559], [-11.564, 4.125, 11.564], [-1.943, 2.769, 11.712], [-4.558, 0.362, 13.332], [-10.887, 0.328, 13.359], [-7.695, 5.546, 13.489], [-1.943, 1.568, 14.089], [-9.288, 2.491, 14.284], [-6.135, 2.528, 14.28], [-3.366, 5.075, 15.92], [-0.518, 5.211, 16.0], [-9.215, 4.953, 15.962], [-6.233, 4.949, 15.992], [-1.944, 2.594, 16.903], [-4.775, 2.333, 16.872], [-7.718, 2.145, 16.862], [-10.667, 2.43, 16.876], [-1.938, 5.205, 18.722], [-4.819, 5.111, 18.684], [-7.716, 5.051, 18.665], [-10.607, 5.199, 18.694], [-3.398, 2.323, 19.606], [-6.291, 2.395, 19.581], [-9.174, 2.482, 19.561], [-0.502, 2.473, 19.599], [-3.382, 4.861, 21.407], [-6.323, 5.083, 21.396], [-9.153, 5.328, 21.378], [-0.428, 5.121, 21.413]]}, "structure_relaxed_in_r2scan": {"lattice_angstrom": [[0.0, 5.45, 0.0], [-11.561, 0.0, 0.0], [0.423, -2.748, 38.262]], "species": ["Cd", "Cd", "Cd", "Cd", "Cd", "Cd", "Cd", "Cd", "Cd", "Cd", "Ga", "P", "P", "Ga", "Ga", "P", "P", "P", "P", "Ga", "Ga", "Ga", "Ga", "Ga", "Ga", "P", "P", "P", "Ga", "P", "Ga", "P", "Ga", "P", "Ga", "P", "Ga", "P", "Ga", "P", "Ga", "P", "Ga", "P", "Ga", "P", "Ga", "P", "Ga", "P", "Ga", "P", "Ga", "P", "Ga", "P", "Ga", "P", "Ga", "P", "Ga", "P", "Ga", "P", "Ga", "P", "Ga", "P", "Ga", "P", "P", "P", "P", "Ga", "Ga", "Ga", "Ga", "Ga", "Ga", "P", "P", "P", "P", "Ga", "Ga", "P", "P", "Ga", "Cd", "Cd", "Cd", "Cd", "Cd", "Cd", "Cd", "Cd", "Cd", "Cd", "Cd", "Cd", "Cd", "Cd", "Cd", "Cd", "Cd", "Cd", "Cd", "Cd", "Cd", "Cd", "Cd", "Cd", "Cd", "Cd"], "cartesian_positions_angstrom": [[-2.33, 4.974, -15.956], [-5.351, 4.978, -15.956], [-11.032, 5.218, -16.021], [-8.196, 5.231, -16.028], [-5.402, 2.497, -14.29], [-2.246, 2.509, -14.267], [-9.644, 1.566, -14.102], [-3.828, 5.467, -13.533], [-7.041, 0.34, -13.388], [-0.664, 0.305, -13.403], [-9.624, 2.773, -11.744], [-0.008, 4.143, -11.566], [-7.688, 4.152, -11.567], [-5.826, 2.727, -11.531], [-1.883, 2.741, -11.514], [-3.856, 4.046, -11.469], [-9.63, 1.423, -9.725], [-1.918, 1.339, -9.63], [-5.787, 1.345, -9.628], [-11.527, 5.46, -9.628], [-7.732, 5.459, -9.625], [-3.856, 5.446, -9.581], [-9.632, 2.724, -7.745], [-5.788, 2.736, -7.712], [-1.915, 2.736, -7.714], [-11.548, 4.098, -7.704], [-7.716, 4.098, -7.702], [-3.852, 4.082, -7.676], [0.008, 0.002, -5.776], [-1.92, 1.366, -5.785], [-7.712, 0.003, -5.776], [-9.633, 1.372, -5.797], [-3.852, 0.01, -5.768], [-5.784, 1.365, -5.784], [-9.634, 2.725, -3.854], [0.0, 4.088, -3.854], [-5.781, 2.725, -3.854], [-7.708, 4.088, -3.854], [-1.927, 2.725, -3.854], [-3.854, 4.088, -3.854], [-7.708, 0.0, -1.927], [-9.634, 1.362, -1.927], [-3.854, 0.0, -1.927], [-5.781, 1.362, -1.927], [0.0, 0.0, -1.927], [-1.927, 1.362, -1.927], [-5.781, 2.725, 0.0], [-7.708, 4.088, 0.0], [-1.927, 2.725, 0.0], [-3.854, 4.088, 0.0], [-9.634, 2.725, 0.0], [0.0, 4.088, 0.0], [-3.854, 0.0, 1.927], [-5.781, 1.362, 1.927], [0.0, 0.0, 1.927], [-1.927, 1.362, 1.927], [-7.708, 0.0, 1.927], [-9.634, 1.362, 1.927], [-1.927, 2.725, 3.854], [-3.854, 4.088, 3.854], [-9.634, 2.725, 3.854], [0.0, 4.088, 3.854], [-5.781, 2.725, 3.854], [-7.708, 4.088, 3.854], [-0.008, -0.0, 5.777], [-1.928, 1.369, 5.796], [-7.709, 0.007, 5.768], [-9.64, 1.363, 5.784], [-3.848, 0.0, 5.775], [-5.777, 1.362, 5.782], [-7.71, 4.075, 7.674], [-3.845, 4.093, 7.7], [-0.013, 4.093, 7.704], [-5.773, 2.731, 7.71], [-9.647, 2.73, 7.714], [-1.929, 2.719, 7.745], [-7.707, 5.438, 9.579], [-3.829, 5.45, 9.624], [-0.036, 5.452, 9.628], [-5.775, 1.335, 9.624], [-9.644, 1.33, 9.63], [-1.932, 1.416, 9.724], [-7.706, 4.038, 11.467], [-5.736, 2.72, 11.522], [-9.68, 2.732, 11.512], [-3.875, 4.142, 11.564], [-11.555, 4.134, 11.566], [-1.94, 2.762, 11.744], [-4.53, 0.331, 13.385], [-10.892, 0.289, 13.408], [-7.731, 5.46, 13.531], [-1.924, 1.543, 14.096], [-9.314, 2.503, 14.265], [-6.155, 2.501, 14.285], [-3.352, 5.173, 16.011], [-0.518, 5.232, 16.033], [-9.222, 4.97, 15.956], [-6.2, 4.972, 15.955], [-1.943, 2.66, 16.906], [-4.767, 2.404, 16.919], [-7.715, 2.195, 16.849], [-10.672, 2.428, 16.873], [-1.946, 5.183, 18.769], [-4.826, 5.102, 18.68], [-7.718, 5.027, 18.58], [-10.605, 5.138, 18.683], [-3.396, 2.3, 19.68], [-6.287, 2.381, 19.574], [-9.169, 2.456, 19.498], [-0.51, 2.415, 19.586], [-3.4, 4.909, 21.414], [-6.343, 5.142, 21.329], [-9.165, 5.386, 21.359], [-0.438, 5.134, 21.399]]}}, {"contact_face": "(0001)", "contact_strains_percent": [3.4, -3.0], "area_angstrom2": 84.0, "formula": "Cd49Ga52P52", "electron_barrier_eV": 1.51, "hole_barrier_eV": 0.73, "interface_energy_J_per_m2": 0.81, "k_mesh": [4, 4, 1], "largest_force_eV_per_angstrom": 0.049, "relaxation_settled": true, "thickest_mixed_layer_angstrom": 0.0, "contact_atoms": 49, "contact_atoms_over_3.6_angstrom_from_the_semiconductors": 33, "structure_from_the_learned_potential": {"lattice_angstrom": [[7.707, 0.0, 0.0], [0.0, 10.9, 0.0], [-2.412, -4.706, 38.741]], "species": ["Cd", "Cd", "Cd", "Cd", "Cd", "Cd", "Cd", "Cd", "Cd", "Cd", "Cd", "Cd", "Cd", "Cd", "Cd", "Cd", "Cd", "Cd", "Cd", "Ga", "P", "Ga", "Ga", "P", "Ga", "P", "P", "P", "P", "P", "P", "Ga", "Ga", "Ga", "Ga", "Ga", "Ga", "Ga", "Ga", "P", "P", "P", "P", "Ga", "P", "Ga", "P", "Ga", "P", "Ga", "P", "Ga", "P", "Ga", "P", "Ga", "P", "Ga", "P", "Ga", "P", "Ga", "P", "Ga", "P", "Ga", "P", "Ga", "P", "Ga", "P", "Ga", "P", "Ga", "P", "Ga", "P", "Ga", "P", "Ga", "P", "Ga", "P", "Ga", "P", "Ga", "P", "Ga", "P", "Ga", "P", "Ga", "P", "Ga", "P", "Ga", "P", "Ga", "P", "P", "P", "P", "P", "Ga", "Ga", "Ga", "Ga", "Ga", "Ga", "Ga", "Ga", "P", "P", "P", "P", "P", "P", "Ga", "P", "Ga", "P", "Ga", "Ga", "Cd", "Cd", "Cd", "Cd", "Cd", "Cd", "Cd", "Cd", "Cd", "Cd", "Cd", "Cd", "Cd", "Cd", "Cd", "Cd", "Cd", "Cd", "Cd", "Cd", "Cd", "Cd", "Cd", "Cd", "Cd", "Cd", "Cd", "Cd", "Cd", "Cd"], "cartesian_positions_angstrom": [[6.548, 3.091, -16.785], [5.093, 7.902, -17.063], [2.427, 6.876, -17.057], [0.799, 0.902, -16.464], [3.748, 1.941, -16.455], [7.274, 5.948, -16.755], [0.162, 8.84, -16.456], [1.811, 4.109, -16.315], [5.651, 10.638, -15.969], [2.933, 9.609, -15.922], [4.559, 5.035, -15.739], [5.817, 2.158, -14.167], [1.897, 2.261, -14.09], [1.306, 7.494, -14.148], [6.017, 7.221, -14.148], [0.008, 4.734, -14.025], [0.139, 10.791, -13.76], [3.803, 0.207, -13.465], [3.533, 6.063, -13.187], [5.789, 8.176, -11.618], [0.049, 9.509, -11.588], [5.758, 2.787, -11.566], [2.004, 8.153, -11.548], [7.695, 4.124, -11.545], [1.932, 2.804, -11.468], [3.843, 4.161, -11.517], [3.886, 9.554, -11.516], [5.785, 1.365, -9.677], [5.778, 6.838, -9.659], [1.941, 1.352, -9.636], [1.949, 6.816, -9.615], [0.011, 10.896, -9.666], [7.707, 5.492, -9.635], [3.87, 10.898, -9.601], [3.87, 5.449, -9.569], [5.798, 2.721, -7.725], [1.928, 2.729, -7.707], [5.789, 8.188, -7.717], [1.927, 8.194, -7.701], [7.713, 4.099, -7.718], [7.709, 9.557, -7.716], [3.866, 4.075, -7.673], [3.86, 9.544, -7.68], [0.002, 0.003, -5.779], [5.786, 6.817, -5.788], [0.003, 5.451, -5.783], [5.788, 1.367, -5.787], [3.86, 0.011, -5.769], [1.929, 6.814, -5.782], [3.86, 5.455, -5.771], [1.927, 1.364, -5.78], [1.927, 2.725, -3.854], [0.0, 9.538, -3.854], [1.927, 8.175, -3.854], [0.0, 4.088, -3.854], [5.781, 2.725, -3.854], [3.854, 9.538, -3.854], [5.781, 8.175, -3.854], [3.854, 4.088, -3.854], [3.854, 5.45, -1.927], [1.927, 1.362, -1.927], [3.854, 0.0, -1.927], [1.927, 6.812, -1.927], [0.0, 5.45, -1.927], [5.781, 1.362, -1.927], [0.0, 0.0, -1.927], [5.781, 6.812, -1.927], [5.781, 8.175, 0.0], [3.854, 4.088, 0.0], [5.781, 2.725, 0.0], [3.854, 9.538, 0.0], [1.927, 8.175, 0.0], [0.0, 4.088, 0.0], [1.927, 2.725, 0.0], [0.0, 9.538, 0.0], [0.0, 0.0, 1.927], [5.781, 6.812, 1.927], [0.0, 5.45, 1.927], [5.781, 1.362, 1.927], [3.854, 0.0, 1.927], [1.927, 6.812, 1.927], [3.854, 5.45, 1.927], [1.927, 1.362, 1.927], [1.927, 2.725, 3.854], [0.0, 9.538, 3.854], [1.927, 8.175, 3.854], [0.0, 4.088, 3.854], [5.781, 2.725, 3.854], [3.854, 9.538, 3.854], [5.781, 8.175, 3.854], [3.854, 4.088, 3.854], [3.849, 5.449, 5.782], [1.926, 1.362, 5.782], [3.849, -0.002, 5.787], [1.927, 6.813, 5.786], [-0.002, 5.455, 5.774], [5.774, 1.362, 5.781], [-0.003, 0.007, 5.771], [5.774, 6.811, 5.783], [-0.009, 9.524, 7.67], [-0.0, 4.076, 7.677], [3.842, 9.547, 7.723], [3.845, 4.094, 7.713], [5.763, 8.181, 7.709], [5.77, 2.727, 7.709], [1.924, 8.174, 7.72], [1.929, 2.717, 7.717], [-0.007, 10.869, 9.588], [-0.005, 5.44, 9.586], [3.848, 10.895, 9.676], [3.834, 5.472, 9.639], [5.781, 1.338, 9.626], [5.78, 6.802, 9.63], [1.903, 1.346, 9.65], [1.906, 6.826, 9.664], [7.665, 4.141, 11.526], [0.004, 9.557, 11.532], [5.774, 2.754, 11.493], [3.806, 4.065, 11.524], [5.822, 8.163, 11.55], [3.881, 9.521, 11.609], [1.848, 2.739, 11.548], [1.921, 8.2, 11.596], [7.558, 0.457, 13.278], [7.26, 5.936, 13.273], [4.016, 10.527, 13.957], [4.001, 4.891, 13.896], [2.1, 7.192, 14.053], [2.16, 1.979, 14.067], [5.24, 7.643, 14.255], [5.478, 2.183, 14.148], [0.799, 5.175, 15.844], [6.864, 9.753, 15.825], [1.871, 10.765, 16.119], [5.788, 4.26, 16.16], [4.111, 8.991, 16.698], [3.543, 6.125, 16.571], [0.006, 2.082, 16.327], [2.894, 3.191, 16.554], [1.278, 8.023, 17.028], [4.871, 0.987, 16.739], [6.333, 6.959, 17.191], [4.971, 5.682, 19.751], [2.198, 4.836, 19.024], [7.152, 3.881, 18.93], [5.814, 8.749, 19.529], [2.932, 7.684, 19.608], [0.154, 6.621, 19.897], [6.482, 0.763, 19.239], [3.608, 10.701, 19.288], [0.88, 9.788, 19.635], [4.401, 2.816, 19.186], [1.548, 1.778, 19.022]]}, "structure_relaxed_in_r2scan": {"lattice_angstrom": [[7.707, 0.0, 0.0], [0.0, 10.9, 0.0], [-2.376, -4.806, 39.034]], "species": ["Cd", "Cd", "Cd", "Cd", "Cd", "Cd", "Cd", "Cd", "Cd", "Cd", "Cd", "Cd", "Cd", "Cd", "Cd", "Cd", "Cd", "Cd", "Cd", "Ga", "P", "Ga", "Ga", "P", "Ga", "P", "P", "P", "P", "P", "P", "Ga", "Ga", "Ga", "Ga", "Ga", "Ga", "Ga", "Ga", "P", "P", "P", "P", "Ga", "P", "Ga", "P", "Ga", "P", "Ga", "P", "Ga", "P", "Ga", "P", "Ga", "P", "Ga", "P", "Ga", "P", "Ga", "P", "Ga", "P", "Ga", "P", "Ga", "P", "Ga", "P", "Ga", "P", "Ga", "P", "Ga", "P", "Ga", "P", "Ga", "P", "Ga", "P", "Ga", "P", "Ga", "P", "Ga", "P", "Ga", "P", "Ga", "P", "Ga", "P", "Ga", "P", "Ga", "P", "P", "P", "P", "P", "Ga", "Ga", "Ga", "Ga", "Ga", "Ga", "Ga", "Ga", "P", "P", "P", "P", "P", "P", "Ga", "P", "Ga", "P", "Ga", "Ga", "Cd", "Cd", "Cd", "Cd", "Cd", "Cd", "Cd", "Cd", "Cd", "Cd", "Cd", "Cd", "Cd", "Cd", "Cd", "Cd", "Cd", "Cd", "Cd", "Cd", "Cd", "Cd", "Cd", "Cd", "Cd", "Cd", "Cd", "Cd", "Cd", "Cd"], "cartesian_positions_angstrom": [[6.322, 3.086, -17.011], [4.976, 7.887, -17.16], [2.285, 6.804, -17.428], [0.628, 0.983, -16.503], [3.715, 1.881, -16.205], [7.21, 5.863, -16.978], [0.05, 8.722, -16.352], [1.729, 4.099, -16.279], [5.524, 10.461, -15.756], [2.776, 9.723, -16.24], [4.5, 5.083, -15.802], [6.108, 2.12, -14.222], [1.651, 2.237, -14.068], [1.505, 7.549, -14.194], [6.1, 7.221, -14.22], [0.146, 4.869, -13.968], [0.174, 10.634, -13.802], [3.818, 0.573, -13.302], [3.678, 6.064, -13.173], [5.757, 8.143, -11.674], [0.034, 9.458, -11.584], [5.772, 2.766, -11.619], [2.022, 8.174, -11.536], [7.708, 4.116, -11.525], [1.948, 2.781, -11.469], [3.855, 4.149, -11.526], [3.888, 9.598, -11.589], [5.792, 1.361, -9.694], [5.777, 6.839, -9.672], [1.946, 1.337, -9.629], [1.962, 6.808, -9.622], [0.009, 10.885, -9.673], [7.709, 5.49, -9.629], [3.88, 10.883, -9.62], [3.881, 5.436, -9.575], [5.804, 2.715, -7.738], [1.926, 2.724, -7.709], [5.791, 8.181, -7.726], [1.932, 8.19, -7.708], [7.716, 4.1, -7.715], [7.712, 9.547, -7.721], [3.869, 4.066, -7.68], [3.865, 9.539, -7.694], [0.002, -0.0, -5.783], [5.787, 6.816, -5.791], [0.003, 5.45, -5.78], [5.79, 1.366, -5.791], [3.861, 0.007, -5.776], [1.931, 6.813, -5.785], [3.862, 5.452, -5.774], [1.928, 1.362, -5.78], [1.927, 2.725, -3.854], [0.0, 9.538, -3.854], [1.927, 8.175, -3.854], [0.0, 4.088, -3.854], [5.781, 2.725, -3.854], [3.854, 9.538, -3.854], [5.781, 8.175, -3.854], [3.854, 4.088, -3.854], [3.854, 5.45, -1.927], [1.927, 1.362, -1.927], [3.854, 0.0, -1.927], [1.927, 6.812, -1.927], [0.0, 5.45, -1.927], [5.781, 1.362, -1.927], [0.0, 0.0, -1.927], [5.781, 6.812, -1.927], [5.781, 8.175, 0.0], [3.854, 4.088, 0.0], [5.781, 2.725, 0.0], [3.854, 9.538, 0.0], [1.927, 8.175, 0.0], [0.0, 4.088, 0.0], [1.927, 2.725, 0.0], [0.0, 9.538, 0.0], [0.0, 0.0, 1.927], [5.781, 6.812, 1.927], [0.0, 5.45, 1.927], [5.781, 1.362, 1.927], [3.854, 0.0, 1.927], [1.927, 6.812, 1.927], [3.854, 5.45, 1.927], [1.927, 1.362, 1.927], [1.927, 2.725, 3.854], [0.0, 9.538, 3.854], [1.927, 8.175, 3.854], [0.0, 4.088, 3.854], [5.781, 2.725, 3.854], [3.854, 9.538, 3.854], [5.781, 8.175, 3.854], [3.854, 4.088, 3.854], [3.848, 5.452, 5.777], [1.926, 1.368, 5.79], [3.847, 0.002, 5.783], [1.924, 6.818, 5.789], [-0.002, 5.456, 5.772], [5.772, 1.366, 5.782], [-0.003, 0.011, 5.772], [5.774, 6.816, 5.786], [-0.005, 9.544, 7.688], [-0.001, 4.078, 7.682], [3.839, 9.555, 7.726], [3.844, 4.102, 7.712], [5.768, 8.199, 7.706], [5.766, 2.734, 7.71], [1.919, 8.185, 7.722], [1.929, 2.72, 7.734], [0.002, 10.89, 9.612], [0.004, 5.45, 9.58], [3.842, 10.9, 9.676], [3.837, 5.503, 9.615], [5.778, 1.343, 9.63], [5.791, 6.819, 9.624], [1.911, 1.375, 9.691], [1.906, 6.85, 9.668], [7.668, 4.166, 11.529], [-0.001, 9.585, 11.561], [5.772, 2.784, 11.471], [3.823, 4.11, 11.5], [5.817, 8.174, 11.552], [3.869, 9.5, 11.604], [1.871, 2.774, 11.619], [1.894, 8.178, 11.65], [7.635, 0.433, 13.384], [7.246, 6.032, 13.216], [4.122, 10.633, 13.863], [4.17, 5.011, 13.834], [2.077, 7.142, 14.084], [2.257, 2.022, 14.129], [5.243, 7.726, 14.34], [5.547, 2.265, 14.114], [0.539, 5.288, 15.878], [6.692, 9.808, 15.91], [1.798, 10.463, 15.73], [5.6, 4.131, 16.303], [4.032, 8.948, 16.816], [3.424, 6.113, 16.496], [-0.003, 1.989, 16.221], [2.642, 3.314, 16.662], [1.095, 8.061, 17.18], [4.535, 1.039, 16.661], [6.165, 6.812, 17.551], [5.137, 5.509, 20.221], [2.458, 4.757, 19.229], [7.311, 3.96, 18.806], [6.03, 8.752, 19.892], [3.157, 7.606, 19.476], [0.369, 6.613, 20.094], [6.735, 0.491, 18.685], [3.8, 10.642, 19.287], [1.103, 9.823, 20.261], [4.666, 2.67, 19.362], [1.66, 1.729, 19.092]]}}], "run_times": ["structure search with the learned potential PET-MAD, 4 runs (114 to 160 atoms): 451 to 1,003 s each on 16 vCPUs (AMD EPYC).", "r²SCAN relaxation in our DFT code, 4 runs (114 to 160 atoms): 175 to 511 s each on 16 vCPUs (AMD EPYC).", "r²SCAN single point in our DFT code (160 atoms): 905 s on 16 vCPUs (AMD EPYC).", "r²SCAN single point in our DFT code, 2 runs (114 to 123 atoms): 124 to 219 s each on 16 vCPUs (AMD EPYC, Intel Xeon).", "r²SCAN single point in our DFT code (153 atoms): 173 s on 60 vCPUs (AMD EPYC)."]}